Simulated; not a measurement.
{"material": "amorphous B₀.₇Ga₀.₃O₁.₅ on monolayer MoS₂", "family": "amorphous insulators on monolayer channels", "design": {"channel": "MoS2", "host": "B", "guest": "Ga", "share": 0.3, "nitrogen": 0}, "what": "one periodic stack of amorphous B₀.₇Ga₀.₃O₁.₅ and monolayer MoS₂, with two interfaces", "formula": "Ga17Mo12B39H8O88S24", "method": "A stack is periodic, with one perfect trigonal prismatic sheet of 12 formula units between the two faces of a film of the insulator. The film was melted and quenched alone by the learned potential PET-MAD, with every mass set to 25 u, and four hydrogens on each face, which extra anions balance (two H₂O in an oxide). Restraints kept it within 21 Å, the anions apart, and each hydrogen on an anion near its face. That potential, with D3's dispersion, laid the sheet on the film and set the stack's height. Then r²SCAN+rVV10 relaxed its atoms for up to about eight steps at Γ, and r²SCAN at one other k-point lined up the sheet and the film's middle by the potentials at their atoms. The insulator's edges are medians over 6 cells of the glass alone, which PET-MAD quenched and r²SCAN relaxed. They are from PBE0 with 1/ε∞ of exact exchange, in one snapshot of PET-MAD's zero-point and 300 K vibrations. The sheet is cut from the 2H crystal, as r²SCAN+rVV10 relaxes that. Its edges are the free sheet's in HSE06, each moved as spin–orbit coupling moves r²SCAN's. The code is our DFT code, but for the crystal, the spin–orbit shifts and the glass's ε∞, which are VASP's.", "check_against_measurements": {"summary": "This method failed its check, against 20 barriers for holes by photoemission on MoS₂ and WS₂ of one or more layers. A change of insulator was 1.31 eV off (root mean square), where 0.5 was allowed and predicting no change gives 1.28. The values were 1.0 eV off, and the worst, one each of TiO₂ and ZnO, 2.5 eV. Three changes of channel on silica were 0.95 eV off, against 0.57. Six conduction edges by internal photoemission were from 0.4 eV too low to 1.4 eV too high. These figures are from before hydrogen was tethered to the anions in the melt. The channel's gap, which the barrier for electrons subtracts, is unchecked, as are the density, the permittivity and the bonds.", "properties": {}}, "caveats": ["The barriers rest on the dipoles of the film's faces, which the potential and the assumed amount of hydrogen set, and the standard errors leave that out. The potential feels no long-range field, and nothing keeps a film unpolarised. So a stack's barriers are for the film's middle, between faces whose own can differ by 2 eV. An insulator that is grown on a sheet may meet it quite differently, and its screening of the sheet's gap isn't included.", "A stack has a gap if r²SCAN gives it over 0.3 eV at its one k-point. The others are averaged in, and the mean is unsound if they are the majority.", "By our own rule, a cell is partly crystallised if its cations' strongest Bragg peak is over half a perfect crystal's. Glassy ones have 0.15 to 0.4 of it, and some lie between.", "The hybrid's gaps of these glasses can miss those of real films by about 2 eV either way. Silica's is 9.9 eV against a measured 8.9 (Afanas'ev and Stesmans, 2000).", "The quick quench leaves defects in some films, such as molecules of water, or silicon with under four anions."], "this_stack": {"electron_barrier_ev": 2.352, "hole_barrier_ev": 3.563, "r2scan_gap_at_one_k_point_ev": 2.129}, "mean_of_all_stacks": {"electron_barrier_ev": 2.111, "hole_barrier_ev": 3.804, "percent_with_a_gap": 93.75}, "partly_crystallised": false, "strongest_bragg_peak_of_the_cations": 0.157, "closest_pair_across_without_hydrogen": {"atoms": "S–O", "angstrom": 3.1}, "hydrogens_on_no_anion": 0, "oxygens_with_two_or_more_hydrogens": 1, "quench_ps": 13.8, "structure_from_learned_potential": {"lattice_angstrom": [[11.0, 0.0, 0.0], [-5.5, 9.526, 0.0], [0.0, 0.0, 26.329]], "sites_fractional": [["Mo", 0.1521, 0.672, 0.0559], ["S", 0.8192, 0.3395, 0.997], ["S", 0.8211, 0.3407, 0.1153], ["Mo", 0.3198, 0.0068, 0.0568], ["S", 0.9852, 0.6725, 0.9972], ["S", 0.9849, 0.6714, 0.1149], ["Mo", 0.1538, 0.1738, 0.0565], ["S", 0.8194, 0.8389, 0.9974], ["S", 0.8192, 0.8383, 0.1152], ["Mo", 0.3197, 0.5062, 0.0565], ["S", 0.987, 0.1731, 0.9972], ["S", 0.9874, 0.175, 0.1152], ["Mo", 0.4869, 0.8391, 0.0566], ["S", 0.1536, 0.5061, 0.9969], ["S", 0.1525, 0.5062, 0.1151], ["Mo", 0.4864, 0.3407, 0.0573], ["S", 0.1537, 0.0063, 0.9975], ["S", 0.1527, 0.0066, 0.1155], ["Mo", 0.6523, 0.6721, 0.0566], ["S", 0.3211, 0.3404, 0.9976], ["S", 0.3193, 0.3406, 0.1159], ["Mo", 0.8208, 0.0063, 0.0566], ["S", 0.4865, 0.6729, 0.9975], ["S", 0.486, 0.6727, 0.1156], ["Mo", 0.6538, 0.1737, 0.0568], ["S", 0.3204, 0.8404, 0.9975], ["S", 0.3195, 0.8393, 0.1152], ["Mo", 0.8189, 0.5057, 0.0561], ["S", 0.4864, 0.1748, 0.9988], ["S", 0.4866, 0.1734, 0.116], ["Mo", 0.9861, 0.8388, 0.0564], ["S", 0.6517, 0.5055, 0.9977], ["S", 0.6539, 0.5072, 0.1158], ["Mo", 0.9867, 0.3402, 0.0559], ["S", 0.6544, 0.0065, 0.998], ["S", 0.6539, 0.0065, 0.1157], ["O", 0.9165, 0.2921, 0.8168], ["Ga", 0.2092, 0.682, 0.5593], ["O", 0.2364, 0.5065, 0.4061], ["B", 0.599, 0.3529, 0.3252], ["O", 0.189, 0.8982, 0.3934], ["O", 0.8237, 0.1142, 0.6414], ["O", 0.382, 0.0787, 0.4326], ["O", 0.9793, 0.7788, 0.4885], ["O", 0.309, 0.0293, 0.2835], ["O", 0.2004, 0.4067, 0.777], ["B", 0.1144, 0.2577, 0.6677], ["B", 0.657, 0.2226, 0.6948], ["O", 0.3858, 0.7527, 0.4071], ["O", 0.8979, 0.0645, 0.5593], ["B", 0.3375, 0.9591, 0.8082], ["Ga", 0.0987, 0.482, 0.4777], ["O", 0.2375, 0.2815, 0.6854], ["O", 0.9424, 0.07, 0.4335], ["B", 0.4608, 0.1723, 0.7565], ["O", 0.4165, 0.2874, 0.4759], ["O", 0.6833, 0.5887, 0.4398], ["B", 0.0981, 0.1055, 0.8343], ["O", 0.5479, 0.0708, 0.9011], ["O", 0.6115, 0.2615, 0.4547], ["Ga", 0.4904, 0.5442, 0.3153], ["Ga", 0.4721, 0.9595, 0.4066], ["B", 0.6335, 0.6714, 0.4544], ["O", 0.4545, 0.6378, 0.2678], ["B", 0.2161, 0.0802, 0.2715], ["O", 0.8393, 0.0715, 0.7367], ["B", 0.6544, 0.3644, 0.8685], ["O", 0.693, 0.8318, 0.6535], ["O", 0.4273, 0.5177, 0.7585], ["B", 0.3186, 0.5353, 0.7773], ["O", 0.5306, 0.5327, 0.6287], ["O", 0.5925, 0.5972, 0.8242], ["B", 0.9757, 0.5651, 0.7555], ["B", 0.362, 0.6808, 0.2817], ["O", 0.584, 0.2462, 0.7316], ["O", 0.7922, 0.9105, 0.8045], ["Ga", 0.745, 0.2207, 0.4384], ["O", 0.2992, 0.7403, 0.6183], ["Ga", 0.2034, 0.81, 0.2719], ["O", 0.6752, 0.6693, 0.3366], ["O", 0.6272, 0.8473, 0.7385], ["O", 0.0131, 0.2658, 0.6983], ["B", 0.8714, 0.8766, 0.8343], ["B", 0.7078, 0.6158, 0.8504], ["B", 0.8537, 0.1691, 0.6924], ["O", 0.9509, 0.0074, 0.2169], ["O", 0.6462, 0.5443, 0.7418], ["O", 0.1775, 0.0662, 0.5536], ["B", 0.6, 0.0038, 0.5129], ["Ga", 0.7709, 0.9649, 0.4041], ["O", 0.7095, 0.4285, 0.3548], ["O", 0.564, 0.425, 0.285], ["O", 0.1103, 0.8179, 0.2171], ["O", 0.6534, 0.7998, 0.4397], ["O", 0.2793, 0.6118, 0.5086], ["O", 0.2934, 0.629, 0.3286], ["B", 0.9571, 0.9375, 0.2581], ["O", 0.1114, 0.5982, 0.7655], ["B", 0.2363, 0.02, 0.4187], ["O", 0.5098, 0.2137, 0.3279], ["Ga", 0.0075, 0.2513, 0.7715], ["B", 0.6459, 0.5422, 0.6053], ["O", 0.3937, 0.2368, 0.7752], ["O", 0.7401, 0.3178, 0.8521], ["O", 0.6712, 0.0642, 0.3954], ["O", 0.52, 0.6099, 0.4891], ["B", 0.7558, 0.9405, 0.7582], ["O", 0.0734, 0.2232, 0.6174], ["O", 0.5194, 0.2648, 0.8808], ["O", 0.8673, 0.8323, 0.7081], ["O", 0.5754, 0.003, 0.5623], ["O", 0.3506, 0.0303, 0.8529], ["B", 0.896, 0.6192, 0.6108], ["O", 0.3191, 0.5376, 0.6207], ["B", 0.9255, 0.0841, 0.6107], ["O", 0.4301, 0.9695, 0.3399], ["O", 0.0022, 0.7398, 0.5958], ["Ga", 0.437, 0.7238, 0.4736], ["B", 0.2314, 0.6942, 0.7876], ["O", 0.7077, 0.5069, 0.8752], ["B", 0.0781, 0.1384, 0.4176], ["O", 0.9493, 0.6191, 0.7143], ["Ga", 0.4996, 0.4385, 0.5166], ["O", 0.7874, 0.2436, 0.7072], ["B", 0.4733, 0.2153, 0.4554], ["B", 0.3027, 0.6345, 0.379], ["B", 0.8488, 0.3653, 0.8179], ["O", 0.2631, 0.2069, 0.2501], ["O", 0.8788, 0.4869, 0.6099], ["O", 0.3585, 0.3832, 0.5686], ["O", 0.366, 0.4189, 0.3596], ["O", 0.3299, 0.7594, 0.2523], ["B", 0.5917, 0.8035, 0.6891], ["O", 0.0582, 0.6213, 0.4543], ["B", 0.4, 0.4815, 0.6079], ["O", 0.9381, 0.9786, 0.6369], ["O", 0.9413, 0.7632, 0.3809], ["B", 0.7697, 0.8067, 0.3171], ["O", 0.1688, 0.0898, 0.4281], ["O", 0.1856, 0.8035, 0.5188], ["Ga", 0.8038, 0.647, 0.7079], ["O", 0.1108, 0.3055, 0.5081], ["O", 0.0356, 0.6187, 0.8864], ["B", 0.2473, 0.3924, 0.3849], ["O", 0.8419, 0.8126, 0.2739], ["O", 0.0031, 0.9738, 0.8508], ["O", 0.8708, 0.4758, 0.7876], ["B", 0.422, 0.0735, 0.318], ["O", 0.8426, 0.2886, 0.5627], ["Ga", 0.698, 0.1458, 0.6022], ["O", 0.25, 0.8168, 0.8082], ["O", 0.409, 0.0295, 0.7658], ["O", 0.6032, 0.1873, 0.6474], ["Ga", 0.2804, 0.2947, 0.7529], ["Ga", 0.7763, 0.6066, 0.3812], ["B", 0.0688, 0.7272, 0.4836], ["B", 0.0717, 0.7954, 0.3662], ["O", 0.0974, 0.147, 0.7845], ["B", 0.8343, 0.8809, 0.666], ["O", 0.9253, 0.3248, 0.4574], ["Ga", 0.9165, 0.1979, 0.5132], ["B", 0.5633, 0.5594, 0.7745], ["O", 0.6516, 0.5016, 0.5578], ["O", 0.7878, 0.9232, 0.3391], ["O", 0.826, 0.7448, 0.8544], ["O", 0.7273, 0.0882, 0.4903], ["Ga", 0.1726, 0.2253, 0.5557], ["O", 0.1956, 0.2013, 0.8661], ["B", 0.3604, 0.6727, 0.6389], ["O", 0.3367, 0.6612, 0.7915], ["O", 0.4529, 0.731, 0.6779], ["O", 0.0448, 0.5061, 0.5487], ["O", 0.0962, 0.7332, 0.3267], ["O", 0.0809, 0.9921, 0.2852], ["Ga", 0.0694, 0.883, 0.5463], ["O", 0.1338, 0.2647, 0.3924], ["B", 0.4726, 0.1225, 0.8775], ["B", 0.9228, 0.4286, 0.5742], ["O", 0.7712, 0.6108, 0.6339], ["O", 0.491, 0.9148, 0.4796], ["H", 0.6515, 0.499, 0.2706], ["H", 0.86, 0.96, 0.201], ["H", 0.3621, 0.256, 0.2427], ["H", 0.1489, 0.7974, 0.1877], ["H", 0.0904, 0.7109, 0.8717], ["H", 0.5048, 0.9706, 0.8973], ["H", 0.1985, 0.1649, 0.899], ["H", 0.9402, 0.6002, 0.8844]]}, "structure_after_r2scan": {"lattice_angstrom": [[11.0, 0.0, 0.0], [-5.5, 9.526, 0.0], [0.0, 0.0, 26.329]], "sites_fractional": [["Mo", 0.0883, 0.6195, 0.0513], ["S", 0.7547, 0.287, 0.9926], ["S", 0.7555, 0.2861, 0.1112], ["Mo", 0.2551, 0.9528, 0.0514], ["S", 0.9209, 0.6184, 0.9925], ["S", 0.9223, 0.6201, 0.1111], ["Mo", 0.0882, 0.1192, 0.0514], ["S", 0.7545, 0.7855, 0.9926], ["S", 0.7561, 0.7869, 0.1111], ["Mo", 0.255, 0.4531, 0.0516], ["S", 0.9216, 0.1197, 0.992], ["S", 0.9224, 0.1208, 0.1105], ["Mo", 0.422, 0.7858, 0.0521], ["S", 0.0886, 0.4533, 0.9919], ["S", 0.0882, 0.4531, 0.1108], ["Mo", 0.4216, 0.2861, 0.0522], ["S", 0.0885, 0.9526, 0.9918], ["S", 0.0891, 0.9533, 0.1105], ["Mo", 0.588, 0.6194, 0.0523], ["S", 0.2557, 0.2863, 0.9925], ["S", 0.254, 0.2858, 0.1111], ["Mo", 0.7555, 0.9533, 0.0517], ["S", 0.4223, 0.6198, 0.9926], ["S", 0.4209, 0.6189, 0.1115], ["Mo", 0.5886, 0.1196, 0.0518], ["S", 0.2561, 0.7861, 0.9922], ["S", 0.2548, 0.7861, 0.1107], ["Mo", 0.7549, 0.453, 0.0523], ["S", 0.4221, 0.1202, 0.9926], ["S", 0.4213, 0.1188, 0.1112], ["Mo", 0.9222, 0.7862, 0.0515], ["S", 0.5878, 0.453, 0.9931], ["S", 0.588, 0.4526, 0.1117], ["Mo", 0.9219, 0.2868, 0.0514], ["S", 0.5882, 0.9521, 0.9929], ["S", 0.589, 0.9531, 0.1112], ["O", 0.9479, 0.3163, 0.8202], ["Ga", 0.2243, 0.6873, 0.5597], ["O", 0.243, 0.5088, 0.4076], ["B", 0.5984, 0.3511, 0.3274], ["O", 0.1956, 0.8992, 0.3957], ["O", 0.8365, 0.1261, 0.6427], ["O", 0.3889, 0.0799, 0.4347], ["O", 0.988, 0.7824, 0.4899], ["O", 0.3099, 0.0235, 0.2846], ["O", 0.2232, 0.4376, 0.7717], ["B", 0.1293, 0.2793, 0.6666], ["B", 0.6754, 0.2505, 0.6906], ["O", 0.3961, 0.7554, 0.4083], ["O", 0.9074, 0.0725, 0.5609], ["B", 0.3864, 0.9974, 0.8057], ["Ga", 0.1098, 0.4863, 0.4783], ["O", 0.2559, 0.3096, 0.683], ["O", 0.9504, 0.074, 0.4362], ["B", 0.492, 0.2077, 0.7527], ["O", 0.4264, 0.2888, 0.4791], ["O", 0.6947, 0.59, 0.4434], ["B", 0.1211, 0.1371, 0.8317], ["O", 0.6098, 0.1139, 0.8937], ["O", 0.6192, 0.2594, 0.4573], ["Ga", 0.4977, 0.5474, 0.3177], ["Ga", 0.4799, 0.9621, 0.408], ["B", 0.6423, 0.6706, 0.4575], ["O", 0.466, 0.6427, 0.2699], ["B", 0.2176, 0.0763, 0.2736], ["O", 0.8574, 0.0956, 0.7377], ["B", 0.7025, 0.4085, 0.8733], ["O", 0.7057, 0.8388, 0.6536], ["O", 0.4548, 0.5408, 0.7632], ["B", 0.3441, 0.5625, 0.7771], ["O", 0.5359, 0.5289, 0.6336], ["O", 0.6055, 0.6268, 0.8341], ["B", 0.0028, 0.5896, 0.7561], ["B", 0.3715, 0.6839, 0.2833], ["O", 0.6044, 0.291, 0.7231], ["O", 0.8034, 0.9329, 0.8051], ["Ga", 0.7542, 0.2221, 0.439], ["O", 0.3149, 0.7507, 0.6182], ["Ga", 0.207, 0.8064, 0.2731], ["O", 0.68, 0.669, 0.3412], ["O", 0.6443, 0.8723, 0.7372], ["O", 0.0284, 0.2882, 0.6972], ["B", 0.8874, 0.9099, 0.8367], ["B", 0.7272, 0.6517, 0.8579], ["B", 0.8673, 0.1872, 0.6931], ["O", 0.9527, 0.9837, 0.214], ["O", 0.6817, 0.5712, 0.7583], ["O", 0.1829, 0.07, 0.5528], ["B", 0.6116, 0.0077, 0.5136], ["Ga", 0.7783, 0.9658, 0.4071], ["O", 0.708, 0.4237, 0.3577], ["O", 0.5673, 0.4255, 0.2869], ["O", 0.1038, 0.8054, 0.2202], ["O", 0.6593, 0.7991, 0.4427], ["O", 0.2923, 0.6184, 0.5085], ["O", 0.303, 0.6303, 0.3302], ["B", 0.9592, 0.9247, 0.2581], ["O", 0.1417, 0.6347, 0.7645], ["B", 0.2431, 0.0213, 0.4208], ["O", 0.5052, 0.2127, 0.3292], ["Ga", 0.0312, 0.2811, 0.7701], ["B", 0.6521, 0.5404, 0.6102], ["O", 0.4057, 0.2503, 0.7717], ["O", 0.8061, 0.3779, 0.8655], ["O", 0.6787, 0.0645, 0.3961], ["O", 0.5283, 0.6087, 0.4916], ["B", 0.7709, 0.9653, 0.7587], ["O", 0.0844, 0.2345, 0.6173], ["O", 0.5659, 0.3001, 0.876], ["O", 0.8779, 0.8394, 0.7088], ["O", 0.5896, 0.0084, 0.563], ["O", 0.3996, 0.0617, 0.8518], ["B", 0.9024, 0.6213, 0.6138], ["O", 0.3326, 0.5476, 0.6205], ["B", 0.9375, 0.0948, 0.6123], ["O", 0.4368, 0.9711, 0.3415], ["O", 0.0012, 0.7454, 0.5983], ["Ga", 0.4521, 0.7289, 0.4746], ["B", 0.2643, 0.7292, 0.7854], ["O", 0.7387, 0.5467, 0.8804], ["B", 0.0859, 0.1416, 0.4196], ["O", 0.964, 0.6306, 0.714], ["Ga", 0.5094, 0.4397, 0.5201], ["O", 0.799, 0.261, 0.7068], ["B", 0.4814, 0.2155, 0.4581], ["B", 0.3112, 0.637, 0.3806], ["B", 0.892, 0.4008, 0.8247], ["O", 0.2661, 0.2061, 0.2548], ["O", 0.8917, 0.4917, 0.6109], ["O", 0.3669, 0.3858, 0.5712], ["O", 0.3736, 0.4212, 0.3619], ["O", 0.3377, 0.7613, 0.254], ["B", 0.6063, 0.8175, 0.6892], ["O", 0.0706, 0.6274, 0.4555], ["B", 0.4082, 0.4833, 0.611], ["O", 0.9515, 0.9908, 0.6389], ["O", 0.9478, 0.7586, 0.3824], ["B", 0.7769, 0.8048, 0.3207], ["O", 0.1767, 0.0928, 0.4292], ["O", 0.1927, 0.8073, 0.5214], ["Ga", 0.8149, 0.6542, 0.712], ["O", 0.1226, 0.3117, 0.5077], ["O", 0.0776, 0.7002, 0.8868], ["B", 0.2541, 0.3945, 0.3866], ["O", 0.8437, 0.8048, 0.277], ["O", 0.0211, 0.0097, 0.85], ["O", 0.9055, 0.5004, 0.7903], ["B", 0.4235, 0.0716, 0.3193], ["O", 0.8545, 0.2965, 0.5612], ["Ga", 0.7128, 0.1546, 0.6015], ["O", 0.2914, 0.8577, 0.8018], ["O", 0.4667, 0.0736, 0.7653], ["O", 0.6215, 0.2075, 0.6436], ["Ga", 0.3036, 0.3223, 0.7503], ["Ga", 0.7817, 0.6034, 0.3838], ["B", 0.078, 0.7315, 0.4854], ["B", 0.0795, 0.7929, 0.3686], ["O", 0.1209, 0.1761, 0.7816], ["B", 0.8471, 0.8895, 0.6669], ["O", 0.9348, 0.3299, 0.4571], ["Ga", 0.9281, 0.2027, 0.5129], ["B", 0.5865, 0.5851, 0.7846], ["O", 0.6603, 0.5051, 0.5619], ["O", 0.7993, 0.9228, 0.3428], ["O", 0.8425, 0.7834, 0.8609], ["O", 0.7389, 0.0896, 0.4901], ["Ga", 0.1822, 0.231, 0.5565], ["O", 0.2247, 0.2332, 0.8617], ["B", 0.3752, 0.6826, 0.6394], ["O", 0.3648, 0.6894, 0.7913], ["O", 0.4668, 0.7399, 0.6788], ["O", 0.0587, 0.5129, 0.5495], ["O", 0.1079, 0.7315, 0.3298], ["O", 0.0819, 0.9875, 0.2862], ["Ga", 0.0758, 0.8854, 0.5485], ["O", 0.14, 0.2667, 0.3936], ["B", 0.5253, 0.1593, 0.8735], ["B", 0.9353, 0.4355, 0.5742], ["O", 0.776, 0.6051, 0.6392], ["O", 0.501, 0.9192, 0.4807], ["H", 0.6539, 0.4953, 0.2708], ["H", 0.8634, 0.9292, 0.1972], ["H", 0.3652, 0.256, 0.2476], ["H", 0.1388, 0.7896, 0.1888], ["H", 0.1338, 0.7894, 0.8702], ["H", 0.5681, 0.0135, 0.8916], ["H", 0.2248, 0.2032, 0.8961], ["H", 0.9824, 0.6821, 0.8843]]}, "definitions": "The barrier for holes is the channel's valence edge less the insulator's, and that for electrons is the insulator's conduction edge less the channel's. By our own rule, the glass's valence edge passes over one filled level for every 20 anions, which in oxides usually puts it 0.2 to 0.7 eV under the highest, and with nitrogen can put it further. Its conduction edge passes over up to as many empty levels that are spread over fewer than ten atoms.", "run_times": ["r²SCAN and HSE06 on the channel in our DFT code, 2 runs (3 to 12 atoms): 8 to 30 s each on 16 vCPUs (AMD EPYC, Intel Xeon).", "melt, quench and vibrations of the glass with PET-MAD, 6 runs (125 atoms): 2,180 to 3,093 s each on 4 vCPUs (AMD EPYC).", "r²SCAN relaxation of the glass in our DFT code, 6 runs (125 atoms): 155 to 1,099 s each on 16 vCPUs (AMD EPYC, Intel Xeon).", "levels of the glass in our DFT code, once with HSE06 and twice with dielectric-dependent PBE0, 6 runs (125 atoms): 284 to 524 s each on 16 vCPUs (AMD EPYC).", "melt and quench of the film with PET-MAD, 16 runs (152 atoms): 1,976 to 7,142 s each on 4 vCPUs (AMD EPYC).", "relaxation of the sheet on the film with PET-MAD and D3, 16 runs (188 atoms): 478 to 788 s each on 4 vCPUs (AMD EPYC, Intel Xeon).", "r²SCAN+rVV10 relaxation of the stack in our DFT code, 16 runs (188 atoms): 61 to 130 s each on 16 vCPUs (AMD EPYC)."]}